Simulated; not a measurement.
{"series": "Dopants on 3.7% of the P sites of InP (7.3×10²⁰ cm⁻³)", "what_changes": "the dopant", "about": "These values are gathered from the members' own records, and the series may have further members that aren't given here. A pair of members is compared in the methods that have both. The methods disagree on it if two put it in opposite orders, each by more than any stated margin, and it's otherwise too close to tell if one is within that margin. Signs are counted likewise. A percentage is null where the mean size is within the margin. Agreement between methods doesn't show that they're right.", "quantities": [{"quantity": "free electrons for each dopant, with holes negative", "methods_and_checks": ["Plane-wave PAW calculations in VASP 6.6.1 (our patched build) of ordered supercells with the undoped lattice, on r²SCAN's structures (with rVV10 in a layered host), with no spin–orbit coupling. Our own script unfolds their bands onto the host's."], "members": [{"member": "C", "HSE06": -1.0, "r²SCAN": -1.0, "TASK": -1.0, "LAK": -1.0}, {"member": "O", "note": "In HSE06, r²SCAN, TASK and LAK its carriers are neither clearly free nor clearly bound. In HSE06, r²SCAN, TASK and LAK a band edge isn't well defined."}, {"member": "Si", "HSE06": -1.0, "r²SCAN": -1.0, "TASK": -1.0, "LAK": -1.0}, {"member": "S", "note": "In HSE06, r²SCAN, TASK and LAK its effect on the Fermi level is uncertain.", "HSE06": 1.0, "r²SCAN": 1.0, "TASK": 1.0, "LAK": 1.0}, {"member": "Ge", "note": "In LAK its carriers are neither clearly free nor clearly bound. In LAK a band edge isn't well defined. In r²SCAN and TASK it mixes so much with the band that its mass is rough.", "r²SCAN": -1.0, "TASK": -1.0}, {"member": "Se", "note": "In HSE06, r²SCAN, TASK and LAK its effect on the Fermi level is uncertain.", "HSE06": 1.0, "r²SCAN": 1.0, "TASK": 1.0, "LAK": 1.0}, {"member": "Te", "HSE06": 1.0, "r²SCAN": 1.0, "TASK": 1.0, "LAK": 1.0}], "agreement": {"margin": 0.15, "all methods": {"on_each_member's_sign": {"agree": 6, "disagree": 0}, "on_each_pair's_order": {"agree": 9, "disagree": 0, "too_close_to_tell": 6}}, "TASK against r²SCAN": {"on_each_member's_sign": {"agree": 6, "disagree": 0}, "on_each_pair's_order": {"agree": 9, "disagree": 0, "too_close_to_tell": 6}, "mean_difference": 0.0, "mean_absolute_difference_as_percent_of_the_mean_size": 0.0, "mean_absolute_difference_in_changes_between_members_as_percent_of_their_mean_size": 0.0}, "HSE06 against r²SCAN": {"on_each_member's_sign": {"agree": 5, "disagree": 0}, "on_each_pair's_order": {"agree": 6, "disagree": 0, "too_close_to_tell": 4}, "mean_difference": 0.0, "mean_absolute_difference_as_percent_of_the_mean_size": 0.0, "mean_absolute_difference_in_changes_between_members_as_percent_of_their_mean_size": 0.0}, "LAK against r²SCAN": {"on_each_member's_sign": {"agree": 5, "disagree": 0}, "on_each_pair's_order": {"agree": 6, "disagree": 0, "too_close_to_tell": 4}, "mean_difference": 0.0, "mean_absolute_difference_as_percent_of_the_mean_size": 0.0, "mean_absolute_difference_in_changes_between_members_as_percent_of_their_mean_size": 0.0}}}, {"quantity": "the change in the gap between the host's band edges, at the undoped lattice, in eV", "methods_and_checks": ["Plane-wave PAW calculations in VASP 6.6.1 (our patched build) of ordered supercells with the undoped lattice, on r²SCAN's structures (with rVV10 in a layered host), with no spin–orbit coupling. Our own script unfolds their bands onto the host's. None of these functionals has the carriers' dynamical screening, which narrows a real doped crystal's gap, and only the hybrid has part of their exchange. The gap's narrowing by carriers missed our check: for Si in β-Ga₂O₃ and Zn in GaAs, HSE06 gave only about 12% of that inferred from measurements, and the meta-GGAs about 5%. For 11 isovalent dopants in tetrahedral hosts and In₂O₃, HSE06's change of gap, with the lattice free, always had the measured sign, and a median error of 0.02 eV, or 18% (15 to 34% in the meta-GGAs). It missed our check on the differences between one host's dopants. The array's shape matters. For 147 dopants in two shapes of cell, scaled to one concentration, r²SCAN's change of gap differed by a median of 0.012 eV (28% of it), and for one in ten by over 0.04 eV, or more than its own size. The edges are the host's own, at Γ and at Γ, and each is the mean of any states that the dopant splits, at one k-point of the cell. Its own states, a split-off one or another valley may lie further into the gap."], "members": [{"member": "C", "HSE06": -0.162, "r²SCAN": -0.146, "TASK": -0.221, "LAK": -0.178}, {"member": "O", "note": "In HSE06, r²SCAN, TASK and LAK its carriers are neither clearly free nor clearly bound. In HSE06, r²SCAN, TASK and LAK a band edge isn't well defined."}, {"member": "Si", "HSE06": -0.153, "r²SCAN": -0.11, "TASK": -0.132, "LAK": -0.128}, {"member": "S", "note": "In HSE06, r²SCAN, TASK and LAK its effect on the Fermi level is uncertain.", "HSE06": -0.123, "r²SCAN": -0.079, "TASK": -0.113, "LAK": -0.099}, {"member": "Ge", "note": "In LAK its carriers are neither clearly free nor clearly bound. In LAK a band edge isn't well defined. In r²SCAN and TASK it mixes so much with the band that its mass is rough.", "r²SCAN": -0.169, "TASK": -0.198}, {"member": "Se", "note": "In HSE06, r²SCAN, TASK and LAK its effect on the Fermi level is uncertain.", "HSE06": -0.072, "r²SCAN": -0.037, "TASK": -0.061, "LAK": -0.044}, {"member": "Te", "HSE06": -0.014, "r²SCAN": 0.017, "TASK": -0.003, "LAK": 0.014}], "agreement": {"margin": 0.01, "all methods": {"on_each_member's_sign": {"agree": 5, "disagree": 1}, "on_each_pair's_order": {"agree": 13, "disagree": 1, "too_close_to_tell": 1}}, "TASK against r²SCAN": {"on_each_member's_sign": {"agree": 5, "disagree": 0, "too_close_to_tell": 1}, "on_each_pair's_order": {"agree": 14, "disagree": 1}, "mean_difference": -0.034, "mean_absolute_difference_as_percent_of_the_mean_size": 36.6, "mean_absolute_difference_in_changes_between_members_as_percent_of_their_mean_size": 24.5}, "HSE06 against r²SCAN": {"on_each_member's_sign": {"agree": 4, "disagree": 1}, "on_each_pair's_order": {"agree": 9, "disagree": 0, "too_close_to_tell": 1}, "mean_difference": -0.0338, "mean_absolute_difference_as_percent_of_the_mean_size": 43.4, "mean_absolute_difference_in_changes_between_members_as_percent_of_their_mean_size": 17.0}, "LAK against r²SCAN": {"on_each_member's_sign": {"agree": 5, "disagree": 0}, "on_each_pair's_order": {"agree": 10, "disagree": 0}, "mean_difference": -0.016, "mean_absolute_difference_as_percent_of_the_mean_size": 20.6, "mean_absolute_difference_in_changes_between_members_as_percent_of_their_mean_size": 17.8}}}, {"quantity": "the change in the gap once the lattice is free, in eV", "methods_and_checks": ["Plane-wave PAW calculations in VASP 6.6.1 (our patched build) of ordered supercells with the undoped lattice, on r²SCAN's structures (with rVV10 in a layered host), with no spin–orbit coupling. Our own script unfolds their bands onto the host's. None of these functionals has the carriers' dynamical screening, which narrows a real doped crystal's gap, and only the hybrid has part of their exchange. The gap's narrowing by carriers missed our check: for Si in β-Ga₂O₃ and Zn in GaAs, HSE06 gave only about 12% of that inferred from measurements, and the meta-GGAs about 5%. For 11 isovalent dopants in tetrahedral hosts and In₂O₃, HSE06's change of gap, with the lattice free, always had the measured sign, and a median error of 0.02 eV, or 18% (15 to 34% in the meta-GGAs). It missed our check on the differences between one host's dopants. The array's shape matters. For 147 dopants in two shapes of cell, scaled to one concentration, r²SCAN's change of gap differed by a median of 0.012 eV (28% of it), and for one in ten by over 0.04 eV, or more than its own size. The edges are the host's own, at Γ and at Γ, and each is the mean of any states that the dopant splits, at one k-point of the cell. Its own states, a split-off one or another valley may lie further into the gap. To that is added the undoped host's change of gap, in r²SCAN, under the strain that would free the doped cell."], "members": [{"member": "C", "HSE06": -0.072, "r²SCAN": -0.056, "TASK": -0.131, "LAK": -0.087}, {"member": "O", "note": "In HSE06, r²SCAN, TASK and LAK its carriers are neither clearly free nor clearly bound. In HSE06, r²SCAN, TASK and LAK a band edge isn't well defined."}, {"member": "Si", "HSE06": -0.17, "r²SCAN": -0.127, "TASK": -0.148, "LAK": -0.144}, {"member": "S", "note": "In HSE06, r²SCAN, TASK and LAK its effect on the Fermi level is uncertain.", "HSE06": -0.161, "r²SCAN": -0.117, "TASK": -0.15, "LAK": -0.137}, {"member": "Ge", "note": "In LAK its carriers are neither clearly free nor clearly bound. In LAK a band edge isn't well defined. In r²SCAN and TASK it mixes so much with the band that its mass is rough.", "r²SCAN": -0.195, "TASK": -0.225}, {"member": "Se", "note": "In HSE06, r²SCAN, TASK and LAK its effect on the Fermi level is uncertain.", "HSE06": -0.137, "r²SCAN": -0.102, "TASK": -0.126, "LAK": -0.11}, {"member": "Te", "HSE06": -0.123, "r²SCAN": -0.091, "TASK": -0.111, "LAK": -0.094}], "agreement": {"margin": 0.01, "all methods": {"on_each_member's_sign": {"agree": 6, "disagree": 0}, "on_each_pair's_order": {"agree": 12, "disagree": 1, "too_close_to_tell": 2}}, "TASK against r²SCAN": {"on_each_member's_sign": {"agree": 6, "disagree": 0}, "on_each_pair's_order": {"agree": 12, "disagree": 1, "too_close_to_tell": 2}, "mean_difference": -0.0338, "mean_absolute_difference_as_percent_of_the_mean_size": 29.5, "mean_absolute_difference_in_changes_between_members_as_percent_of_their_mean_size": 38.8}, "HSE06 against r²SCAN": {"on_each_member's_sign": {"agree": 5, "disagree": 0}, "on_each_pair's_order": {"agree": 9, "disagree": 0, "too_close_to_tell": 1}, "mean_difference": -0.034, "mean_absolute_difference_as_percent_of_the_mean_size": 34.5, "mean_absolute_difference_in_changes_between_members_as_percent_of_their_mean_size": 39.9}, "LAK against r²SCAN": {"on_each_member's_sign": {"agree": 5, "disagree": 0}, "on_each_pair's_order": {"agree": 8, "disagree": 0, "too_close_to_tell": 2}, "mean_difference": -0.0158, "mean_absolute_difference_as_percent_of_the_mean_size": 16.0, "mean_absolute_difference_in_changes_between_members_as_percent_of_their_mean_size": 40.5}}}, {"quantity": "the Fermi level's depth into the valence band, in eV", "methods_and_checks": ["Plane-wave PAW calculations in VASP 6.6.1 (our patched build) of ordered supercells with the undoped lattice, on r²SCAN's structures (with rVV10 in a layered host), with no spin–orbit coupling. Our own script unfolds their bands onto the host's. The rise of the absorption edge, or of the Fermi level over the valence edge, missed our check: for 10 donors in oxides and GaN, HSE06's was always above the measured one, by a median of 0.24 eV, or 82%, and the meta-GGAs' by 0.23 to 0.29 eV. It had the right order in 39 of the 41 pairs of one lab's samples that differ by over 0.05 eV. Between two shapes of cell, for 120 donors and acceptors in r²SCAN, the dopant's effect on the Fermi level differed by a median of 0.006 eV (2% of its depth), and for one in ten by over 0.04 eV (9%). Its effect on the mass differed by under 4% of the mass for nine in ten."], "members": [{"member": "C", "HSE06": 0.202, "r²SCAN": 0.187, "TASK": 0.196, "LAK": 0.177}, {"member": "Si", "HSE06": 0.204, "r²SCAN": 0.191, "TASK": 0.198, "LAK": 0.178}, {"member": "Ge", "note": "In LAK its carriers are neither clearly free nor clearly bound. In LAK a band edge isn't well defined. In r²SCAN and TASK it mixes so much with the band that its mass is rough.", "r²SCAN": 0.19, "TASK": 0.194}], "agreement": {"margin": 0.03, "all methods": {"on_each_member's_sign": {"agree": 3, "disagree": 0}, "on_each_pair's_order": {"agree": 0, "disagree": 0, "too_close_to_tell": 3}}, "TASK against r²SCAN": {"on_each_member's_sign": {"agree": 3, "disagree": 0}, "on_each_pair's_order": {"agree": 0, "disagree": 0, "too_close_to_tell": 3}, "mean_difference": 0.00667, "mean_absolute_difference_as_percent_of_the_mean_size": 3.5, "mean_absolute_difference_in_changes_between_members_as_percent_of_their_mean_size": null}, "HSE06 against r²SCAN": {"on_each_member's_sign": {"agree": 2, "disagree": 0}, "on_each_pair's_order": {"agree": 0, "disagree": 0, "too_close_to_tell": 1}, "mean_difference": 0.014, "mean_absolute_difference_as_percent_of_the_mean_size": 7.4, "mean_absolute_difference_in_changes_between_members_as_percent_of_their_mean_size": null}, "LAK against r²SCAN": {"on_each_member's_sign": {"agree": 2, "disagree": 0}, "on_each_pair's_order": {"agree": 0, "disagree": 0, "too_close_to_tell": 1}, "mean_difference": -0.0115, "mean_absolute_difference_as_percent_of_the_mean_size": 6.1, "mean_absolute_difference_in_changes_between_members_as_percent_of_their_mean_size": null}}}, {"quantity": "the holes' optical mass, in free electron masses", "methods_and_checks": ["Plane-wave PAW calculations in VASP 6.6.1 (our patched build) of ordered supercells with the undoped lattice, on r²SCAN's structures (with rVV10 in a layered host), with no spin–orbit coupling. Our own script unfolds their bands onto the host's. The masses missed our check against measured plasma energies: for 10 pairs of host and dopant, HSE06's median error was 32%, and the meta-GGAs' 19 to 34%. In HSE06, Mo in In₂O₃ got no mass, and counts as a miss. P in Ge was within 1%, Sn in In₂O₃ about 10% too light, C in GaAs 45% too heavy, and Nb in SrTiO₃ 65% too light. Two labs' masses for Al in ZnO themselves differ by a factor of 1.8. Between two shapes of cell, for 120 donors and acceptors in r²SCAN, the dopant's effect on the Fermi level differed by a median of 0.006 eV (2% of its depth), and for one in ten by over 0.04 eV (9%). Its effect on the mass differed by under 4% of the mass for nine in ten."], "members": [{"member": "C", "HSE06": 0.498, "r²SCAN": 0.521, "TASK": 0.505, "LAK": 0.561}, {"member": "Si", "HSE06": 0.495, "r²SCAN": 0.516, "TASK": 0.502, "LAK": 0.561}, {"member": "Ge", "note": "In LAK its carriers are neither clearly free nor clearly bound. In LAK a band edge isn't well defined. In r²SCAN and TASK it mixes so much with the band that its mass is rough.", "r²SCAN": 0.518, "TASK": 0.508}], "agreement": {"margin": 0.04, "all methods": {"on_each_member's_sign": {"agree": 3, "disagree": 0}, "on_each_pair's_order": {"agree": 0, "disagree": 0, "too_close_to_tell": 3}}, "TASK against r²SCAN": {"on_each_member's_sign": {"agree": 3, "disagree": 0}, "on_each_pair's_order": {"agree": 0, "disagree": 0, "too_close_to_tell": 3}, "mean_difference": -0.0133, "mean_absolute_difference_as_percent_of_the_mean_size": 2.6, "mean_absolute_difference_in_changes_between_members_as_percent_of_their_mean_size": null}, "HSE06 against r²SCAN": {"on_each_member's_sign": {"agree": 2, "disagree": 0}, "on_each_pair's_order": {"agree": 0, "disagree": 0, "too_close_to_tell": 1}, "mean_difference": -0.022, "mean_absolute_difference_as_percent_of_the_mean_size": 4.2, "mean_absolute_difference_in_changes_between_members_as_percent_of_their_mean_size": null}, "LAK against r²SCAN": {"on_each_member's_sign": {"agree": 2, "disagree": 0}, "on_each_pair's_order": {"agree": 0, "disagree": 0, "too_close_to_tell": 1}, "mean_difference": 0.0425, "mean_absolute_difference_as_percent_of_the_mean_size": 8.2, "mean_absolute_difference_in_changes_between_members_as_percent_of_their_mean_size": null}}}, {"quantity": "the holes' optical mass over that of the undoped host's rigid bands with as many, less one, in %", "methods_and_checks": ["Plane-wave PAW calculations in VASP 6.6.1 (our patched build) of ordered supercells with the undoped lattice, on r²SCAN's structures (with rVV10 in a layered host), with no spin–orbit coupling. Our own script unfolds their bands onto the host's. Between two shapes of cell, for 120 donors and acceptors in r²SCAN, the dopant's effect on the Fermi level differed by a median of 0.006 eV (2% of its depth), and for one in ten by over 0.04 eV (9%). Its effect on the mass differed by under 4% of the mass for nine in ten."], "members": [{"member": "C", "HSE06": 1.0, "r²SCAN": 3.0, "TASK": 3.0, "LAK": 3.0}, {"member": "Si", "HSE06": 1.0, "r²SCAN": 2.0, "TASK": 2.0, "LAK": 3.0}, {"member": "Ge", "note": "In LAK its carriers are neither clearly free nor clearly bound. In LAK a band edge isn't well defined. In r²SCAN and TASK it mixes so much with the band that its mass is rough.", "r²SCAN": 2.0, "TASK": 3.0}], "agreement": {"margin": 8.0, "all methods": {"on_each_member's_sign": {"agree": 0, "disagree": 0, "too_close_to_tell": 3}, "on_each_pair's_order": {"agree": 0, "disagree": 0, "too_close_to_tell": 3}}, "TASK against r²SCAN": {"on_each_member's_sign": {"agree": 0, "disagree": 0, "too_close_to_tell": 3}, "on_each_pair's_order": {"agree": 0, "disagree": 0, "too_close_to_tell": 3}, "mean_difference": 0.333, "mean_absolute_difference_as_percent_of_the_mean_size": null, "mean_absolute_difference_in_changes_between_members_as_percent_of_their_mean_size": null}, "HSE06 against r²SCAN": {"on_each_member's_sign": {"agree": 0, "disagree": 0, "too_close_to_tell": 2}, "on_each_pair's_order": {"agree": 0, "disagree": 0, "too_close_to_tell": 1}, "mean_difference": -1.5, "mean_absolute_difference_as_percent_of_the_mean_size": null, "mean_absolute_difference_in_changes_between_members_as_percent_of_their_mean_size": null}, "LAK against r²SCAN": {"on_each_member's_sign": {"agree": 0, "disagree": 0, "too_close_to_tell": 2}, "on_each_pair's_order": {"agree": 0, "disagree": 0, "too_close_to_tell": 1}, "mean_difference": 0.5, "mean_absolute_difference_as_percent_of_the_mean_size": null, "mean_absolute_difference_in_changes_between_members_as_percent_of_their_mean_size": null}}}, {"quantity": "the rise of the vertical absorption edge with holes, at the undoped lattice, in eV", "methods_and_checks": ["Plane-wave PAW calculations in VASP 6.6.1 (our patched build) of ordered supercells with the undoped lattice, on r²SCAN's structures (with rVV10 in a layered host), with no spin–orbit coupling. Our own script unfolds their bands onto the host's. None of these functionals has the carriers' dynamical screening, which narrows a real doped crystal's gap, and only the hybrid has part of their exchange. The rise of the absorption edge, or of the Fermi level over the valence edge, missed our check: for 10 donors in oxides and GaN, HSE06's was always above the measured one, by a median of 0.24 eV, or 82%, and the meta-GGAs' by 0.23 to 0.29 eV. It had the right order in 39 of the 41 pairs of one lab's samples that differ by over 0.05 eV."], "members": [{"member": "C", "HSE06": 0.202, "r²SCAN": 0.199, "TASK": 0.121, "LAK": 0.141}, {"member": "Si", "HSE06": 0.212, "r²SCAN": 0.238, "TASK": 0.212, "LAK": 0.189}, {"member": "Ge", "note": "In LAK its carriers are neither clearly free nor clearly bound. In LAK a band edge isn't well defined. In r²SCAN and TASK it mixes so much with the band that its mass is rough.", "r²SCAN": 0.177, "TASK": 0.139}], "agreement": {"margin": 0.03, "all methods": {"on_each_member's_sign": {"agree": 3, "disagree": 0}, "on_each_pair's_order": {"agree": 1, "disagree": 0, "too_close_to_tell": 2}}, "TASK against r²SCAN": {"on_each_member's_sign": {"agree": 3, "disagree": 0}, "on_each_pair's_order": {"agree": 2, "disagree": 0, "too_close_to_tell": 1}, "mean_difference": -0.0473, "mean_absolute_difference_as_percent_of_the_mean_size": 23.1, "mean_absolute_difference_in_changes_between_members_as_percent_of_their_mean_size": 85.2}, "HSE06 against r²SCAN": {"on_each_member's_sign": {"agree": 2, "disagree": 0}, "on_each_pair's_order": {"agree": 0, "disagree": 0, "too_close_to_tell": 1}, "mean_difference": -0.0115, "mean_absolute_difference_as_percent_of_the_mean_size": 6.6, "mean_absolute_difference_in_changes_between_members_as_percent_of_their_mean_size": 74.4}, "LAK against r²SCAN": {"on_each_member's_sign": {"agree": 2, "disagree": 0}, "on_each_pair's_order": {"agree": 1, "disagree": 0}, "mean_difference": -0.0535, "mean_absolute_difference_as_percent_of_the_mean_size": 24.5, "mean_absolute_difference_in_changes_between_members_as_percent_of_their_mean_size": 23.1}}}, {"quantity": "the lattice's mean linear strain over the dopants' density, in Å³", "methods_and_checks": [{"for": ["C", "O", "Si", "Ge"], "about": "r²SCAN in VASP 6.6.1 (our patched build): the stress of an ordered supercell, relaxed at the undoped lattice, over the host's stiffness. Against measured lattices, for 17 dopants in Si, Ge, diamond, GaAs, GaSb and two oxides, the median error in the strain over the dopants' density was 0.25 Å³, or 9%, with every sign right, which passed our check. In those oxides, Nb's in SrTiO₃ was 1% too large, and Sn's in In₂O₃ 37% too small. It has no layered host."}, {"for": ["S", "Se", "Te"], "about": "r²SCAN in VASP 6.6.1 (our patched build): the stress of an ordered supercell, relaxed at the undoped lattice, over the host's stiffness. Against measured lattices, for 17 dopants in Si, Ge, diamond, GaAs, GaSb and two oxides, the median error in the strain over the dopants' density was 0.25 Å³, or 9%, with every sign right, which passed our check. In those oxides, Nb's in SrTiO₃ was 1% too large, and Sn's in In₂O₃ 37% too small. It has no layered host. "}], "members": [{"member": "C", "r²SCAN": -7.1}, {"member": "O", "note": "In HSE06, r²SCAN, TASK and LAK its carriers are neither clearly free nor clearly bound. In HSE06, r²SCAN, TASK and LAK a band edge isn't well defined.", "r²SCAN": -5.83}, {"member": "Si", "r²SCAN": 1.28}, {"member": "S", "note": "In HSE06, r²SCAN, TASK and LAK its effect on the Fermi level is uncertain.", "r²SCAN": 2.98}, {"member": "Ge", "note": "In LAK its carriers are neither clearly free nor clearly bound. In LAK a band edge isn't well defined. In r²SCAN and TASK it mixes so much with the band that its mass is rough.", "r²SCAN": 2.05}, {"member": "Se", "note": "In HSE06, r²SCAN, TASK and LAK its effect on the Fermi level is uncertain.", "r²SCAN": 5.12}, {"member": "Te", "r²SCAN": 8.51}]}, {"quantity": "the Fermi level's depth into the conduction band, in eV", "methods_and_checks": ["Plane-wave PAW calculations in VASP 6.6.1 (our patched build) of ordered supercells with the undoped lattice, on r²SCAN's structures (with rVV10 in a layered host), with no spin–orbit coupling. Our own script unfolds their bands onto the host's. The rise of the absorption edge, or of the Fermi level over the valence edge, missed our check: for 10 donors in oxides and GaN, HSE06's was always above the measured one, by a median of 0.24 eV, or 82%, and the meta-GGAs' by 0.23 to 0.29 eV. It had the right order in 39 of the 41 pairs of one lab's samples that differ by over 0.05 eV. Between two shapes of cell, for 120 donors and acceptors in r²SCAN, the dopant's effect on the Fermi level differed by a median of 0.006 eV (2% of its depth), and for one in ten by over 0.04 eV (9%). Its effect on the mass differed by under 4% of the mass for nine in ten."], "members": [{"member": "S", "note": "In HSE06, r²SCAN, TASK and LAK its effect on the Fermi level is uncertain.", "HSE06": 1.108, "r²SCAN": 1.019, "TASK": 0.843, "LAK": 0.93}, {"member": "Se", "note": "In HSE06, r²SCAN, TASK and LAK its effect on the Fermi level is uncertain.", "HSE06": 1.057, "r²SCAN": 0.978, "TASK": 0.802, "LAK": 0.877}, {"member": "Te", "HSE06": 0.995, "r²SCAN": 0.921, "TASK": 0.74, "LAK": 0.811}], "agreement": {"margin": 0.03, "all methods": {"on_each_member's_sign": {"agree": 3, "disagree": 0}, "on_each_pair's_order": {"agree": 3, "disagree": 0}}, "r²SCAN against HSE06": {"on_each_member's_sign": {"agree": 3, "disagree": 0}, "on_each_pair's_order": {"agree": 3, "disagree": 0}, "mean_difference": -0.0807, "mean_absolute_difference_as_percent_of_the_mean_size": 7.7, "mean_absolute_difference_in_changes_between_members_as_percent_of_their_mean_size": 13.3}, "TASK against HSE06": {"on_each_member's_sign": {"agree": 3, "disagree": 0}, "on_each_pair's_order": {"agree": 3, "disagree": 0}, "mean_difference": -0.258, "mean_absolute_difference_as_percent_of_the_mean_size": 24.5, "mean_absolute_difference_in_changes_between_members_as_percent_of_their_mean_size": 8.8}, "LAK against HSE06": {"on_each_member's_sign": {"agree": 3, "disagree": 0}, "on_each_pair's_order": {"agree": 3, "disagree": 0}, "mean_difference": -0.181, "mean_absolute_difference_as_percent_of_the_mean_size": 17.2, "mean_absolute_difference_in_changes_between_members_as_percent_of_their_mean_size": 5.3}}}, {"quantity": "the electrons' optical mass, in free electron masses", "methods_and_checks": ["Plane-wave PAW calculations in VASP 6.6.1 (our patched build) of ordered supercells with the undoped lattice, on r²SCAN's structures (with rVV10 in a layered host), with no spin–orbit coupling. Our own script unfolds their bands onto the host's. The masses missed our check against measured plasma energies: for 10 pairs of host and dopant, HSE06's median error was 32%, and the meta-GGAs' 19 to 34%. In HSE06, Mo in In₂O₃ got no mass, and counts as a miss. P in Ge was within 1%, Sn in In₂O₃ about 10% too light, C in GaAs 45% too heavy, and Nb in SrTiO₃ 65% too light. Two labs' masses for Al in ZnO themselves differ by a factor of 1.8. Between two shapes of cell, for 120 donors and acceptors in r²SCAN, the dopant's effect on the Fermi level differed by a median of 0.006 eV (2% of its depth), and for one in ten by over 0.04 eV (9%). Its effect on the mass differed by under 4% of the mass for nine in ten."], "members": [{"member": "S", "note": "In HSE06, r²SCAN, TASK and LAK its effect on the Fermi level is uncertain.", "HSE06": 0.277, "r²SCAN": 0.286, "TASK": 0.295, "LAK": 0.307}, {"member": "Se", "note": "In HSE06, r²SCAN, TASK and LAK its effect on the Fermi level is uncertain.", "HSE06": 0.276, "r²SCAN": 0.28, "TASK": 0.294, "LAK": 0.307}, {"member": "Te", "HSE06": 0.269, "r²SCAN": 0.273, "TASK": 0.285, "LAK": 0.298}], "agreement": {"margin": 0.02, "all methods": {"on_each_member's_sign": {"agree": 3, "disagree": 0}, "on_each_pair's_order": {"agree": 0, "disagree": 0, "too_close_to_tell": 3}}, "r²SCAN against HSE06": {"on_each_member's_sign": {"agree": 3, "disagree": 0}, "on_each_pair's_order": {"agree": 0, "disagree": 0, "too_close_to_tell": 3}, "mean_difference": 0.00567, "mean_absolute_difference_as_percent_of_the_mean_size": 2.1, "mean_absolute_difference_in_changes_between_members_as_percent_of_their_mean_size": null}, "TASK against HSE06": {"on_each_member's_sign": {"agree": 3, "disagree": 0}, "on_each_pair's_order": {"agree": 0, "disagree": 0, "too_close_to_tell": 3}, "mean_difference": 0.0173, "mean_absolute_difference_as_percent_of_the_mean_size": 6.3, "mean_absolute_difference_in_changes_between_members_as_percent_of_their_mean_size": null}, "LAK against HSE06": {"on_each_member's_sign": {"agree": 3, "disagree": 0}, "on_each_pair's_order": {"agree": 0, "disagree": 0, "too_close_to_tell": 3}, "mean_difference": 0.03, "mean_absolute_difference_as_percent_of_the_mean_size": 10.9, "mean_absolute_difference_in_changes_between_members_as_percent_of_their_mean_size": null}}}, {"quantity": "the electrons' optical mass over that of the undoped host's rigid bands with as many, less one, in %", "methods_and_checks": ["Plane-wave PAW calculations in VASP 6.6.1 (our patched build) of ordered supercells with the undoped lattice, on r²SCAN's structures (with rVV10 in a layered host), with no spin–orbit coupling. Our own script unfolds their bands onto the host's. Between two shapes of cell, for 120 donors and acceptors in r²SCAN, the dopant's effect on the Fermi level differed by a median of 0.006 eV (2% of its depth), and for one in ten by over 0.04 eV (9%). Its effect on the mass differed by under 4% of the mass for nine in ten."], "members": [{"member": "S", "note": "In HSE06, r²SCAN, TASK and LAK its effect on the Fermi level is uncertain.", "HSE06": 2.0, "r²SCAN": 4.0, "TASK": 3.0, "LAK": 2.0}, {"member": "Se", "note": "In HSE06, r²SCAN, TASK and LAK its effect on the Fermi level is uncertain.", "HSE06": 2.0, "r²SCAN": 2.0, "TASK": 2.0, "LAK": 2.0}, {"member": "Te", "HSE06": -1.0, "r²SCAN": 0.0, "TASK": -1.0, "LAK": -1.0}], "agreement": {"margin": 8.0, "all methods": {"on_each_member's_sign": {"agree": 0, "disagree": 0, "too_close_to_tell": 3}, "on_each_pair's_order": {"agree": 0, "disagree": 0, "too_close_to_tell": 3}}, "r²SCAN against HSE06": {"on_each_member's_sign": {"agree": 0, "disagree": 0, "too_close_to_tell": 3}, "on_each_pair's_order": {"agree": 0, "disagree": 0, "too_close_to_tell": 3}, "mean_difference": 1.0, "mean_absolute_difference_as_percent_of_the_mean_size": null, "mean_absolute_difference_in_changes_between_members_as_percent_of_their_mean_size": null}, "TASK against HSE06": {"on_each_member's_sign": {"agree": 0, "disagree": 0, "too_close_to_tell": 3}, "on_each_pair's_order": {"agree": 0, "disagree": 0, "too_close_to_tell": 3}, "mean_difference": 0.333, "mean_absolute_difference_as_percent_of_the_mean_size": null, "mean_absolute_difference_in_changes_between_members_as_percent_of_their_mean_size": null}, "LAK against HSE06": {"on_each_member's_sign": {"agree": 0, "disagree": 0, "too_close_to_tell": 3}, "on_each_pair's_order": {"agree": 0, "disagree": 0, "too_close_to_tell": 3}, "mean_difference": 0.0, "mean_absolute_difference_as_percent_of_the_mean_size": null, "mean_absolute_difference_in_changes_between_members_as_percent_of_their_mean_size": null}}}, {"quantity": "the rise of the vertical absorption edge with electrons, at the undoped lattice, in eV", "methods_and_checks": ["Plane-wave PAW calculations in VASP 6.6.1 (our patched build) of ordered supercells with the undoped lattice, on r²SCAN's structures (with rVV10 in a layered host), with no spin–orbit coupling. Our own script unfolds their bands onto the host's. None of these functionals has the carriers' dynamical screening, which narrows a real doped crystal's gap, and only the hybrid has part of their exchange. The rise of the absorption edge, or of the Fermi level over the valence edge, missed our check: for 10 donors in oxides and GaN, HSE06's was always above the measured one, by a median of 0.24 eV, or 82%, and the meta-GGAs' by 0.23 to 0.29 eV. It had the right order in 39 of the 41 pairs of one lab's samples that differ by over 0.05 eV."], "members": [{"member": "S", "note": "In HSE06, r²SCAN, TASK and LAK its effect on the Fermi level is uncertain.", "HSE06": 1.067, "r²SCAN": 1.014, "TASK": 0.802, "LAK": 0.903}, {"member": "Se", "note": "In HSE06, r²SCAN, TASK and LAK its effect on the Fermi level is uncertain.", "HSE06": 1.068, "r²SCAN": 1.015, "TASK": 0.812, "LAK": 0.904}, {"member": "Te", "HSE06": 1.063, "r²SCAN": 1.012, "TASK": 0.808, "LAK": 0.896}], "agreement": {"margin": 0.03, "all methods": {"on_each_member's_sign": {"agree": 3, "disagree": 0}, "on_each_pair's_order": {"agree": 0, "disagree": 0, "too_close_to_tell": 3}}, "r²SCAN against HSE06": {"on_each_member's_sign": {"agree": 3, "disagree": 0}, "on_each_pair's_order": {"agree": 0, "disagree": 0, "too_close_to_tell": 3}, "mean_difference": -0.0523, "mean_absolute_difference_as_percent_of_the_mean_size": 4.9, "mean_absolute_difference_in_changes_between_members_as_percent_of_their_mean_size": null}, "TASK against HSE06": {"on_each_member's_sign": {"agree": 3, "disagree": 0}, "on_each_pair's_order": {"agree": 0, "disagree": 0, "too_close_to_tell": 3}, "mean_difference": -0.259, "mean_absolute_difference_as_percent_of_the_mean_size": 24.3, "mean_absolute_difference_in_changes_between_members_as_percent_of_their_mean_size": null}, "LAK against HSE06": {"on_each_member's_sign": {"agree": 3, "disagree": 0}, "on_each_pair's_order": {"agree": 0, "disagree": 0, "too_close_to_tell": 3}, "mean_difference": -0.165, "mean_absolute_difference_as_percent_of_the_mean_size": 15.5, "mean_absolute_difference_in_changes_between_members_as_percent_of_their_mean_size": null}}}, {"quantity": "the scattering potential for electrons, in eV Å³", "methods_and_checks": ["Plane-wave PAW calculations in VASP 6.6.1 (our patched build) of ordered supercells with the undoped lattice, on r²SCAN's structures (with rVV10 in a layered host), with no spin–orbit coupling. Our own script unfolds their bands onto the host's. The array folds host states near the conduction edge onto each other, and the dopant's self-consistent potential mixes them. The scattering potential is the root-mean-square matrix element between those that first become nearly level, about 0.83 eV from the edge and 0.62 Å⁻¹ apart, times the cell's volume. Where a second band is nearly level at the same wavevector, the mean includes the element with it too, which may be zero by symmetry. In the Born approximation the rate of scattering between them goes as its square. It isn't a mobility, and says nothing of scattering between other states. It's left out where the dopant mixes them strongly with further levels. It hasn't been checked against measurements."], "members": [{"member": "S", "note": "In HSE06, r²SCAN, TASK and LAK its effect on the Fermi level is uncertain.", "HSE06": 150.0, "r²SCAN": 130.0, "TASK": 140.0, "LAK": 140.0}, {"member": "Se", "note": "In HSE06, r²SCAN, TASK and LAK its effect on the Fermi level is uncertain.", "HSE06": 84.0, "r²SCAN": 71.0, "TASK": 83.0, "LAK": 81.0}, {"member": "Te", "HSE06": 34.0, "r²SCAN": 32.0, "TASK": 35.0, "LAK": 32.0}], "agreement": {"margin": 10.0, "all methods": {"on_each_member's_sign": {"agree": 3, "disagree": 0}, "on_each_pair's_order": {"agree": 3, "disagree": 0}}, "r²SCAN against HSE06": {"on_each_member's_sign": {"agree": 3, "disagree": 0}, "on_each_pair's_order": {"agree": 3, "disagree": 0}, "mean_difference": -11.7, "mean_absolute_difference_as_percent_of_the_mean_size": 13.1, "mean_absolute_difference_in_changes_between_members_as_percent_of_their_mean_size": 15.5}, "TASK against HSE06": {"on_each_member's_sign": {"agree": 3, "disagree": 0}, "on_each_pair's_order": {"agree": 3, "disagree": 0}, "mean_difference": -3.33, "mean_absolute_difference_as_percent_of_the_mean_size": 4.5, "mean_absolute_difference_in_changes_between_members_as_percent_of_their_mean_size": 9.5}, "LAK against HSE06": {"on_each_member's_sign": {"agree": 3, "disagree": 0}, "on_each_pair's_order": {"agree": 3, "disagree": 0}, "mean_difference": -5.0, "mean_absolute_difference_as_percent_of_the_mean_size": 5.6, "mean_absolute_difference_in_changes_between_members_as_percent_of_their_mean_size": 6.9}}}]}